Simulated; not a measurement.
{"formula": "HgIBr3", "space_group": "C2/m", "property": "Bader charges", "method": {"name": "r²SCAN+rVV10, with Bader's analysis of the density", "program": "our DFT code", "known_error": "In our tests on over 100 crystals, our DFT code's and VASP's mean charges of an element differed by 0.01 e in the median, and by about 0.3 e at most, in perchlorates, where our DFT code's match a calculation with all the electrons."}, "notes": ["Sites are numbered by element in the order of the structure's list, and are given only where an element's atoms differ by 0.05 e or more.", "A Bader charge is not an oxidation state: in a salt it's usually smaller, and in an alloy it also counts how the atoms share the space.", "Our own script averages the atoms' charges, and gives any maximum of the density on a bond between two like atoms of a non-metal or metalloid to those atoms.", "Electrons between the atoms, as in an electride, count as an atom's unless the density has a maximum there.", "The values leave out spin–orbit coupling.", "The remaining notes are on the crystal's structure and ground state.", "The ground state's two gaps alone don't show whether spin–orbit coupling has inverted the bands."], "caution": "The crystal's structure or ground state is in some doubt; see the notes after the results.", "structure": {"cell": {"a": 15.092, "b": 5.179, "c": 12.082, "beta": 126.51}, "sites": [["Hg", "4i", 0.1302, 0, 0.4797], ["I", "4i", 0.3639, 0, 0.9949], ["Br", "4i", 0.07, 0, 0.6963], ["Br", "4i", 0.1505, 0, 0.0819], ["Br", "4i", 0.333, 0, 0.6506]], "relaxed_in": "r²SCAN+rVV10", "starting_structure": "a calculated one from the Alexandria database"}, "values": {"mean_charges_e": {"Hg": 0.69, "I": 0.21, "Br": -0.3}, "charges_of_unlike_sites_e": {"Br1": -0.35, "Br2": -0.2, "Br3": -0.36}, "mean_basin_volumes_Å3": {"Hg": 27.4, "I": 40.3, "Br": 37.3}}, "ground_state": {"method": "r²SCAN+rVV10", "program": "our DFT code", "energy_above_hull_meV_per_atom": 100, "magnetic_order": "none"}, "notes_on_the_results": {"notes": ["The basins leave out 5% of the cell, where the density is under 0.001 electrons per bohr³.", "The remaining notes are on the crystal's structure and ground state.", "The crystal's relaxation moved far from the starting structure.", "The ground state's bands, in r²SCAN+rVV10, touch or overlap only slightly, and that functional can close a real gap."]}, "run_times": {"this_property": ["Our DFT code, r²SCAN+rVV10 single point with Bader charges (10 atoms, 240 k-points): 28 s on 16 vCPUs (Intel Xeon)."]}}